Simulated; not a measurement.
{"formula": "ErZnAsO", "space_group": "P4/nmm", "property": "large polarons", "method": {"name": "r²SCAN, by Fröhlich's model and Feynman's solution of it, from the band masses, the Born charges and the vibrations at Γ", "program": "our DFT code", "known_error": "In our tests on six simple semiconductors and halides, the electrons' coupling lay within 20% of the value that follows from measurements in five (listed by Devreese, arXiv:cond-mat/0004497) and was half of it in CuCl (whose measured phonon we took from memory), and holes, edges of d or f bands and compounds of Pb, Bi or Po weren't tested; none of those tests used our PAW files with 4f in the core."}, "notes": ["Spin–orbit coupling is left out. Where an edge is made of the levels of As, other than s levels, it can change that carrier's mass severalfold, and the other values change with the mass.", "With 4f held in the core, the band edges are those of the other electrons, and the real crystal may have a 4f level between them.", "Masses are in electron masses, at the polar phonons' energy from each band edge, and α is the Fröhlich coupling. The model leaves out short-range forces, which can trap a carrier whatever its α.", "Here k is in the reciprocal vectors of the cell that is given.", "The remaining notes are on the crystal's structure and ground state.", "Er is calculated as trivalent, with its 4f electrons held in the core, so their moment and levels are left out. Its PAW file is pslibrary's, regenerated with an added f projector that was set by agreement with VASP.", "The gap in r²SCAN is typically 20 to 30% too narrow, by our tests."], "caution": "Some of these results are doubtful; see the notes after them.", "structure": {"origin_choice": 2, "cell": {"a": 3.901, "c": 8.821}, "sites": [["Er", "2c", 0.25, 0.25, 0.3799], ["Zn", "2a", 0.75, 0.25, 0], ["As", "2c", 0.25, 0.25, 0.817], ["O", "2b", 0.75, 0.25, 0.5]], "relaxed_in": "r²SCAN", "starting_structure": "a calculated one from the Materials Project"}, "values": {"electron_frohlich_coupling": null, "electron_polaron_binding_meV": null, "electron_polaron_mass_m_e": null, "hole_frohlich_coupling": 1.32, "hole_polaron_binding_meV": 41, "hole_polaron_mass_m_e": 0.58, "mean_longitudinal_polar_phonon_meV": 30}, "ground_state": {"method": "r²SCAN", "program": "our DFT code", "energy_above_hull_meV_per_atom": 0, "magnetic_order_without_4f_moments": "none"}, "notes_on_the_results": {"notes": ["ε∞ is 8.91 and ε₀ is 25.7, and 1/ε∞ − 1/ε₀, as a mean over directions, is 0.0734. The longitudinal polar modes that screen most lie between 6 and 66 meV. One mean stands for them only roughly.", "Electrons, at Γ: the conductivity mass is 0.30, and α uses ⟨√m⟩² = 0.34. Summed over the polar modes, α is 0.98, and with a mean phonon of 31 meV the length √(ħ/2mω) is 19.1 Å. The polaron is bound by 30.5 meV, and its mass is 0.37. With the band's anisotropy, the coupling is taken to add to the polaron's mass as α = 1.12 would in a round band. By direction and band, the masses run from about 0.21 to 1.0 or more, so one mass stands for them only roughly. None of these numbers for the electrons counts as a value, since in r²SCAN another valley at a point near k = (0.44, 0.43, 0), or a flat stretch of the band, lies within 0.05 eV of their edge, and the model leaves that out.", "Holes, at a point near k = (0.17, 0, 0): the conductivity mass is 0.38, and α uses ⟨√m⟩² = 0.62. Summed over the polar modes, α is 1.32, and with a mean phonon of 31 meV the length √(ħ/2mω) is 14.2 Å. The polaron is bound by 41.2 meV, and its mass is 0.58. With the band's anisotropy, the coupling is taken to add to the polaron's mass as α = 2.18 would in a round band. By direction and band, the masses run from about 0.13 to 2.7 or more, so one mass stands for them only roughly. At 0.28 Å⁻¹ from this edge the band is still within 0.03 eV of it, where even the heaviest fitted mass would put it 0.11 eV away. So the band is flatter along that way than the model takes it to be, or has another valley there, and these carriers' values are rough."]}, "run_times": {"this_property": ["Our DFT code, r²SCAN DFPT Γ-point phonons, permittivity and Born charges with their ground state (8 atoms, 100 k-points, 1,176-point k-mesh for the field's response in a reduced basis, 2,048-point k-mesh for the sum of the electric susceptibility): 1.8 min on 16 vCPUs (AMD EPYC).", "Our DFT code, r²SCAN single point with band energies, 6 runs (8 atoms, 64 k-points): from 5 s (bands at 3 k-points) to 12 s (bands at 99 k-points) on 4 vCPUs (AMD EPYC), summing to 46 s.", "Together these used 32 vCPU-minutes."]}}